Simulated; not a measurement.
{"formula": "NiPtZn3Sn2", "space_group": "P6_3/mmc", "property": "dilute substitutional solute", "of": {"solute": "Mn"}, "method": {"name": "r²SCAN supercell, relaxed in a fixed cell and corrected for its strain", "program": "dft", "known_error": "In pure non-magnetic metals, plain r²SCAN missed 22 measured heats of solution by 0.13 eV on average and up to 0.5, 32 changes of volume by 0.6 Å³ and up to 3.8, with transition metals' the worst, and 18 bindings with a vacancy by 0.07 eV and up to 0.2, and all three heats at saturation were 0.3 to 0.7 eV too high; no compound was checked."}, "notes": ["One atom of Mn took the place of one of Zn or Sn or Pt or Ni in a supercell of 98 atoms that repeats every 11.2 Å, and the atoms were relaxed in the fixed cell. Each of five unlike sites was calculated.", "An element's sites are numbered in the order in which the structure lists them.", "The values leave out spin–orbit coupling."], "values": {"replaces": "Zn", "site": ["Zn", "4e", 0, 0, 0.1716], "heat_of_solution_from_its_element_eV": -0.19, "chemical_potential_of_the_replaced_atom_for_that_heat_from_its_element_eV": -0.17, "heat_of_solution_at_saturation_eV": 0.07, "change_of_volume_Å3_per_solute_atom": 1.3, "solute_moment_μB": 3.8}, "structure": {"cell": {"a": 4.224, "c": 15.436}, "sites": [["Ni", "2c", "1/3", "2/3", 0.25], ["Pt", "2a", 0, 0, 0], ["Zn", "2d", "1/3", "2/3", 0.75], ["Zn", "4e", 0, 0, 0.1716], ["Sn", "4f", "1/3", "2/3", 0.0797]], "relaxed_in": "r²SCAN", "starting_structure": "a calculated one, made by putting other elements into a structure from the Materials Project or the Crystallography Open Database and relaxing it with the learned potential PET-OMat"}, "ground_state": {"method": "r²SCAN", "program": "dft", "energy_above_hull_meV_per_atom": 7, "magnetic_order": "none"}, "notes_on_the_results": {"notes": ["Its heat of solution on Zn2 is −0.19 eV, counted from antiferromagnetic δ-Mn (space group Im-3m, lower in r²SCAN than its usual form), so dissolving it gives off heat. That is for the growth of the host that favours the solute most, with a chemical potential, counted from the element at 0 K, of −0.17 eV for Zn, in equilibrium with solid Ni₂Zn₃Sn₂ (structure by analogy) and solid NiSn. The heat would be 0.14 eV on Zn1, 0.19 eV on Sn, 0.28 eV on Pt and 0.60 eV on Ni, in the growth that favours each. So those differences needn't be site preferences. The Mn prefers the site of Zn2 to that of Sn by 0.36 eV where the host is grown poorest in Zn, the site of Zn2 to that of Sn by 0.37 eV where it is poorest in Sn, and the site of Zn2 to that of Pt by 0.41 eV where it is poorest in Pt or Ni. At saturation the heat on Zn2 is 0.07 eV, with chemical potentials, counted from the elements at 0 K, of −0.25 eV for Mn and −0.15 eV for Zn, in equilibrium with solid Pt₂Zn₃Sn₂ from the Materials Project and solid Mn₃Pt₂Sn₂ from our own calculations. That heat depends on how stable solid Mn₃Pt₂Sn₂ really is, for which only a predicted structure was used. The higher the heat at saturation, the less dissolves.", "With the Mn on Zn2, relaxing moves the nearest atoms: 4 Zn by 0.01 Å outwards on average; 1 Pt by 0.01 Å outwards; 3 Ni by 0.01 Å inwards; 3 Sn by under 0.01 Å. The Mn stays on the site, and as nearest neighbours has 4 Zn at 2.45 to 2.72 Å, 1 Pt at 2.67 Å, 3 Ni at 2.71 Å and 3 Sn at 2.82 Å. By the cell's stress and the host's bulk modulus, each atom of Mn would swell the crystal by 1.3 Å³, or 8% of a mean atom's volume. The Mn has a moment of 3.79 μB. A real solute's may fluctuate or be screened, which this calculation can't show, and its size and heat depend on it. The cell has a net moment of 4.20 μB, along the solute's. The host's largest moments, up to 0.14 μB, are on 3 Ni at 2.7 Å from the solute's site.", "On Zn1 the Mn would change the volume by +1.7 Å³, has a moment of 3.96 μB, and has 3 Ni at 2.46 Å and 6 Zn at 2.75 Å. On Sn it would change the volume by −5.0 Å³, has a moment of 4.20 μB, and has 1 Ni at 2.69 Å, 3 Pt at 2.70 Å and 3 Zn at 2.74 Å. On Pt it would change the volume by +0.4 Å³, has a moment of 3.36 μB, and has 2 Zn at 2.65 Å and 6 Sn at 2.73 Å. On Ni it would change the volume by +7.4 Å³, has a moment of 3.39 μB, and has 9 Zn at 2.53 to 2.75 Å and 2 Sn at 2.69 Å.", "No site between the atoms was calculated. Each cell was relaxed again after the Mn had been pushed 0.3 Å off its place, so that no symmetry could hold it. That gained no more than 0.02 eV. A lower form may still have been missed. Zero-point motion and the entropy of vibrations are left out."]}, "run_times": {"this_property": ["Choice of a supercell: 2 s on 16 vCPUs (AMD EPYC).", "r²SCAN single point, 13 runs: from 11 s (14 atoms, 756 k-points) to 24 min (98 atoms, 108 k-points, spin-polarised) on 16 vCPUs, summing to 85 min.", "r²SCAN relaxation in a fixed cell, 20 runs (98 atoms, 18 k-points): from 82 s (3 steps) to 15 min (spin-polarised, 5 steps) on 16 vCPUs, summing to 2.1 h.", "Together these used 56 vCPU-hours.", "Its runs, timed or not, include those on the perfect crystal, but not any shared ones behind its elements' energies and its competing phases."]}}